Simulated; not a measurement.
{"formula": "Sc5Ru4Pd", "space_group": "P4/mmm", "property": "electron–phonon coupling and superconductivity", "method": {"name": "Harmonic phonons and their coupling to the electrons by linear response in r²SCAN, without spin–orbit coupling, and then the isotropic Eliashberg equations, with an assumed μ* of 0.13, the conventional value (arXiv:cond-mat/9604124), which we take at the phonons' root mean square energy", "program": "dft", "known_error": "In our tests on 39 superconductors it gave 0.3 to 5.5 times the measured transition temperature, and typically 1.3 times, on 20 its λ was typically 1.5 times the value inferred from experiment, and a few metals that hardly superconduct, or don't, got transitions of up to 12 K."}, "notes": ["The mesh of phonons stands for a supercell 13 Å wide. The electrons' smearing of 0.4 eV, with which the phonons were calculated, can hide a weak charge-density wave. For the sums over the Fermi surface, the phonons and their coupling were interpolated onto a much denser mesh.", "A transition temperature of zero means that none was found down to 0.1 K."], "caution": "Some of these results are doubtful; see the notes after them.", "structure": {"cell": {"a": 3.219, "c": 15.976}, "sites": [["Sc", "1a", 0, 0, 0], ["Sc", "2g", 0, 0, 0.1976], ["Sc", "2g", 0, 0, 0.3928], ["Ru", "2h", 0.5, 0.5, 0.0999], ["Ru", "2h", 0.5, 0.5, 0.3009], ["Pd", "1d", 0.5, 0.5, 0.5]], "relaxed_in": "r²SCAN", "starting_structure": "a calculated one from the Alexandria database"}, "values": {"electron_phonon_coupling_lambda": 0.23, "lambda_by_the_element_that_moves": {"Sc": 0.1, "Ru": 0.1, "Pd": 0.02}, "three_lowest_branches_share_of_lambda_percent": 14, "most_strongly_coupled_share_of_the_zone_that_gives_half_of_lambda_percent": 39, "superconducting_temperature_K": 0.0, "superconducting_temperature_at_other_mu_star_K": {"0.10": 0, "0.16": 0}, "superconducting_temperature_anisotropic_K": 0.0, "sommerfeld_coefficient_with_phonon_enhancement_mJ_per_K2_per_mol_of_formula_units": 15, "states_of_both_spins_at_fermi_level_per_eV_per_atom": 0.54, "plasma_energy_eV": 5.5, "root_mean_square_fermi_speed_1e6_m_per_s": 0.6, "coupling_weighted_logarithmic_mean_phonon_energy_meV": 18, "coupling_weighted_root_mean_square_phonon_energy_meV": 21, "lambda_times_mean_square_phonon_energy_meV2": 100, "phonon_energy_below_which_half_of_lambda_lies_meV": 18, "highest_phonon_energy_meV": 40}, "ground_state": {"method": "r²SCAN", "program": "dft", "energy_above_hull_meV_per_atom": 4, "magnetic_order": "none"}, "notes_on_the_results": {"notes": ["With an eighth of the points on the mesh for the Fermi surface, λ comes out 1% higher. The full mesh's density of states is within 3% of the converged one. The phonons' own mesh wasn't refined. At q = (0, 0, 0.5), q = (0.5, 0, 0.5) and q = (0.5, 0.5, 0.5) in the reciprocal axes of the cell that is given, where a distortion would double the primitive cell, the phonons are merely interpolated, so an instability there could be missed."]}, "run_times": {"this_property": ["r²SCAN single point, 2 runs (10 atoms): 8 s (50 k-points) and 32 s (512 k-points) on 4 vCPUs (Intel Xeon).", "r²SCAN relaxation (10 atoms, 256 k-points, 3 steps): 4 s on 16 vCPUs (AMD EPYC).", "r²SCAN DFPT electron–phonon coupling with its ground state, Boltzmann resistivity and Eliashberg equations (10 atoms, 432 k-points, 16-point q-mesh, 8,192-point fine k- and q-mesh): 29 min on 60 vCPUs (Intel Xeon).", "Together these used 29 vCPU-hours."]}}